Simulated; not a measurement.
{"property": "capture of carriers at a defect's level", "host": "crystalline InGaZnO₄, with Ga and Zn ordered in rows", "formula": "InGaZnO4", "space_group": "P2/m", "defect": "Sn on a site of Ga next to a vacancy of Zn", "symbol": "Sn_Ga–v_Zn", "level": "(0/-1)", "series": ["Capture at the levels of Sn_Ga–v_Zn in crystalline InGaZnO₄, with Ga and Zn ordered in rows", "Capture at the (0/-1) level of Sn_Ga in crystalline InGaZnO₄, with Ga and Zn ordered in rows, alone and with a neighbouring defect", "Capture at the (0/-1) level of v_Zn in crystalline InGaZnO₄, with Ga and Zn ordered in rows, alone and with a neighbouring defect"], "method": "Every value is calculated by DFT, and not measured, in our plane-wave PAW DFT code. Each is under its method's name: the screened hybrid HSE06; DD-r²SCAN, which is r²SCAN with a share of 1/ε∞ = 0.247 of unscreened exact exchange; the middle-range hybrid HISS; or plain r²SCAN, whose gap is too narrow. The cell has 168 sites, on r²SCAN's lattice, with one mean-value k-point and smooth cutoffs centred on 510 eV (HSE06 and HISS) and 540 eV (DD-r²SCAN and r²SCAN). Each charge's start came from a search of many sites, shapes and spins in r²SCAN and HSE06, on an earlier build. HSE06 relaxed those starts. To find two states that a downhill path joins, one charge's structure is then given the other charge and relaxed. Each method relaxed both states at those spins, and followed each along the line through the minima, with closed shells kept unpolarised. Lower electronic states were searched for at both minima's structures, and not at the other points. The points take a looser SCF tolerance than the default, which moved a test's energy by under 0.2 meV. Where the carrier leaves its orbital on the defect, the difference of the two curves is extended as a straight line. Levels have Kumagai and Oba's correction (Phys. Rev. B 89, 195205), and count from that method's own band edges. The ions beyond the cell are added, as a second vibration that a point charge displaces, to the relaxation energies, Huang–Rhys factors, light, barriers and cross-sections. Cross-sections follow Alkauskas, Yan and Van de Walle (Phys. Rev. B 90, 075202), on each method's anharmonic curves. All take HSE06's electron–phonon coupling with the bands within 26 meV of the edge, uncorrected for the cell's charge, and a point charge's Sommerfeld factor at HSE06's harmonic mean mass. That analysis is by our own code. There is no spin–orbit coupling, dispersion term, vibrational entropy or narrowing of the gap by vibrations.", "lab_check": {"result": "This kind missed most of the marks that were set before it was compared with measurements. Only its levels passed. The figures are HSE06's, mostly for Si, Ge and GaN, and no gate oxide or silicon nitride was checked.", "levels": "Passed in HSE06 and DD-r²SCAN, and missed in the other two. 55 of 57 were found, and missed by 0.13 eV on average (10% of the gap), and by up to 0.67. DD-r²SCAN's missed by 0.13, HISS's by 0.18 and r²SCAN's by 0.28. Differences within a host missed by 0.14 eV, which is 90% of their mean size, though those over 0.2 eV had the right sign in 93% of pairs. The only three in oxides (Ga₂O₃ and ZnO) were all about 0.4 eV too shallow (34 to 71% of their depth). HSE06's gaps of GaN and AlN are 8% too narrow, and the other hybrids' 5 to 16% too wide. Oxides' gaps may be further off.", "relaxation_energies": "Missed. 20 were too large by 0.17 eV on average (53% of the measured mean), as an offset and not a factor, and the other hybrids' were larger still. In GaN about 0.07 eV of that comes from how the measured ones are defined. Changes within a host were good to 28%, and those over 0.1 eV had the right sign in 96% of pairs. Ten phonon energies were 37% too low, largely as they leave out the ions beyond the cell.", "light": "Missed. All 16 energies were too low, by 0.45 eV on average (17%; DD-r²SCAN's missed by 12% and HISS's by 11%) and by up to 1.3 in ZnO, though changes over 0.2 eV within a host all had the right sign. Ten widths in GaN were within 11% on average, but their order was unreliable.", "cross_sections": "Missed badly. 30 of 44 got a value. The 16 that release under three times their relaxation energy were off by a median factor of 10, and by up to 10⁵. The other 14 were off by a median factor of about 6,000, and by up to 10¹⁰ or more, nearly all too low, as were all 7 at attractive centres.", "barriers": "Missed. The cross-sections' own had a value for only 11, which missed by 0.02 eV on average, or as much as their size. Of the 16 classical barriers on the curves, 8 were under 0.1 eV, and the rest were 0.12 to 2.3 eV. So a high barrier or a small cross-section here doesn't show that the real capture is slow."}, "known_error": "A random sample, of 69 levels of 25 defects, was repeated in HSE06 in a cell about twice as large, at one k-point. In gaps over 2 eV the levels moved by 0.3% of the gap on average, the relaxation energies by 1.5% of their mean and the barriers by 5% of theirs. In narrower gaps those were 1.3%, 7% and 27%, the last mostly in a few cases. Cross-sections typically moved under twofold, but at worst by over 10⁵ (in Ge). By the later, fuller set of those repeats, about one in nine distances between the minima, and one in seven Huang–Rhys factors, moved by 10% or more. Searching 26 crossings in all coordinates changed their barriers by about 20% of their mean, and lowered 5 by over 0.1 eV. In a small cell, VASP's HSE06 repeated 172 sums of the two relaxation energies to 0.3% of their mean in the wider gaps, and to 0.5% in the narrower. In one more it ended in another electronic state, and was 55% higher. A barrier that rests on an extended curve is rough. Searching 61 defects again, with three times the random moves, found a lower state at 7 of their 183 stable charges (4%).", "definitions": "Q is the mass-weighted distance along the straight line from the higher charge's minimum (x = 0) to the lower's (x = 1). A charge's relaxation energy is its energy at the other's structure above its own minimum. Its phonon energy is from the cell's curvature along Q about that minimum, and its Huang–Rhys factor counts the phonons in its relaxation. A barrier on the curves is the least classical energy at which the two states meet, with the carrier at its band's edge. Tunnelling or a crossing off the line can make a real activation energy far lower, and a repulsive centre's field adds to it. Marcus's is (released − λ)²/4λ, for the mean relaxation energy λ, where the two are within twofold. A capture is inverted if it releases more than the final charge's relaxation energy. Light's energies are vertical ones, between the level and that band's edge. They're given where they lie in the gap and both charges keep the carrier on the defect, and don't show that it glows. A width is at half height, for a Gaussian. It takes one vibration along the line for all those in the cell, and so is narrower than they would give wherever soft and stiff ones both take part. A cross-section is for direct capture by many phonons alone, into one final structure, and is the coefficient over √(3kT/m), with the density-of-states mass. It leaves out capture through excited or hydrogen-like states, other vibrations, Auger capture and light, so a real one can be far larger. The carrier is taken to be in its band, though many oxides trap holes by themselves. A host's atom between the sites, with an empty site beside it, has sometimes just swung aside by about 1 Å, with its bonds whole. A small v is a vacancy.", "notes_with_values_in_HSE06_unless_they_name_another_method": ["Some of these results are doubtful; see the notes after them."], "band_gap_eV": {"HSE06": 3.02, "DD-r²SCAN": 4.08, "HISS": 4.04, "r²SCAN": 1.79}, "level_above_valence_band_eV": {"HSE06": 0.88, "DD-r²SCAN": 1.53, "HISS": 1.42, "r²SCAN": 0.23}, "distance_between_the_minima_u½Å": {"HSE06": 2.62, "DD-r²SCAN": 2.76, "HISS": 2.85, "r²SCAN": 0.96}, "longest_move_of_an_atom_Å": {"HSE06": 0.12, "DD-r²SCAN": 0.12, "HISS": 0.12, "r²SCAN": 0.04}, "part_of_each_relaxation_energy_from_ions_beyond_the_cell_eV": 0.26, "states": [{"charge": 0, "net_spin_μB": 1, "structure_in_HSE06": "One Sn lies on a 5-fold site of Ga, with 5 O at 1.95 to 2.05 Å. A 5-fold site of Zn is empty, 3.11 Å from the Sn.", "relaxation_is_a_rough_one_from_an_extended_curve_in": "r²SCAN", "relaxation_energy_eV": {"HSE06": 0.79, "DD-r²SCAN": 1.06, "HISS": 1.19, "r²SCAN": 0.37}, "phonon_energy_meV": {"HSE06": 29, "DD-r²SCAN": 30, "HISS": 30, "r²SCAN": 31}, "Huang_Rhys_factor": {"HSE06": 22.0, "DD-r²SCAN": 31.0, "HISS": 34.0, "r²SCAN": 7.2}}, {"charge": -1, "net_spin_μB": 0, "structure_in_HSE06": "One Sn lies on a 5-fold site of Ga, with 5 O at 1.95 to 2.05 Å. A 5-fold site of Zn is empty, 3.12 Å from the Sn.", "relaxation_energy_eV": {"HSE06": 1.11, "DD-r²SCAN": 1.23, "HISS": 1.32, "r²SCAN": 0.41}, "phonon_energy_meV": {"HSE06": 34, "DD-r²SCAN": 34, "HISS": 35, "r²SCAN": 37}, "Huang_Rhys_factor": {"HSE06": 29.0, "DD-r²SCAN": 32.0, "HISS": 34.0, "r²SCAN": 7.8}}], "electron_capture": {"reaction": "Sn_Ga–v_Zn(0) + e⁻ → Sn_Ga–v_Zn(-1)", "centre": "neutral", "energy_released_eV": {"HSE06": 2.14, "DD-r²SCAN": 2.55, "HISS": 2.62, "r²SCAN": 1.56}, "Marcus's_barrier_eV": {"HSE06": 0.37, "DD-r²SCAN": 0.43, "HISS": 0.37, "r²SCAN": 0.87}, "emitted_light_eV": {"HSE06": 1.03, "DD-r²SCAN": 1.33, "HISS": 1.3, "r²SCAN": 1.15}, "its_width_at_0_K_eV": {"HSE06": 0.51, "DD-r²SCAN": 0.52, "HISS": 0.54, "r²SCAN": 0.37}, "absorbed_light_that_frees_the_carrier_eV": {"HSE06": 2.93, "DD-r²SCAN": 3.62, "HISS": 3.81}, "direct_multiphonon_cross_section_at_300_K_cm²": {"HSE06": 8.7e-18, "DD-r²SCAN": 4.5e-19, "HISS": 8.2e-19, "r²SCAN": 8.2e-21}, "its_range_among_the_hybrids_in_decades": 1.3, "in_HSE06": {"coupling_eV_per_u½Å": 0.056, "coupling_taken_at": "Sn_Ga–v_Zn(0)", "Sommerfeld_factor_at_300_K": 1.0, "coefficient_at_300_K_cm³_per_s": 2e-10, "cross_section_cm²": {"150 K": 1.5e-18, "450 K": 3.1e-17}, "its_activation_energy_near_300_K_eV": 0.08}}, "hole_capture": {"reaction": "Sn_Ga–v_Zn(-1) + h⁺ → Sn_Ga–v_Zn(0)", "centre": "attractive", "energy_released_eV": {"HSE06": 0.88, "DD-r²SCAN": 1.53, "HISS": 1.42, "r²SCAN": 0.23}, "barrier_rests_on_an_extended_curve_in": "HSE06, DD-r²SCAN, HISS and r²SCAN", "barrier_on_the_curves_eV": {"HSE06": 0.0, "DD-r²SCAN": 0.08, "HISS": 0.01, "r²SCAN": 0.01}, "Marcus's_barrier_eV": {"HSE06": 0.0, "DD-r²SCAN": 0.03, "HISS": 0.01, "r²SCAN": 0.02}, "emitted_light_eV": {"HSE06": 0.09, "DD-r²SCAN": 0.47, "HISS": 0.23}, "absorbed_light_that_frees_the_carrier_eV": {"HSE06": 1.99, "DD-r²SCAN": 2.76, "HISS": 2.74, "r²SCAN": 0.64}, "doubts_on_the_cross_section": "A value over 2.1e-14 cm² passes what s-wave scattering allows at 300 K, so it only shows that the capture is very fast.", "direct_multiphonon_cross_section_at_300_K_cm²": {"HSE06": 6.7e-13, "DD-r²SCAN": 1e-13, "HISS": 4.7e-13, "r²SCAN": 7.4e-14}, "its_range_among_the_hybrids_in_decades": 0.8, "in_HSE06": {"coupling_eV_per_u½Å": 0.035, "coupling_taken_at": "Sn_Ga–v_Zn(0)", "Sommerfeld_factor_at_300_K": 18.0, "coefficient_at_300_K_cm³_per_s": 5.4e-06, "cross_section_cm²": {"150 K": 1.5e-12, "450 K": 3.9e-13}, "its_activation_energy_near_300_K_eV": -0.03}}, "agreement_between_methods": {"the_level_lies": {"in the gap's lower half": "HSE06, DD-r²SCAN, HISS and r²SCAN"}, "the_lower_barrier_on_the_curves_is": {"the hole's": "HSE06, DD-r²SCAN, HISS and r²SCAN"}, "the_electron's_capture_is": {"inverted": "HSE06, DD-r²SCAN, HISS and r²SCAN"}, "the_hole's_capture_is": {"inverted": "HSE06, DD-r²SCAN and HISS", "not inverted": "r²SCAN"}, "range_of_λ_among_the_hybrids_as_percent_of_its_mean": 27}, "atoms_in_HSE06": {"orbital_that_takes_the_carrier": "By Löwdin's projections at x = 0.5 and one k-point, which can make like atoms differ, it has 67% on O3 (mostly p) and 7% on O9 (mostly p), and 4% on the half of the atoms that is furthest from the defect.", "bonds_and_near_distances_that_change_most_Å_from_0_to_-1": ["In2–O3 2.223 → 2.085", "In1–O3 2.217 → 2.087", "O3–In3 2.202 → 2.074", "O3–O8 3.083 → 3.195", "O3–O7 3.218 → 3.305", "O3–O5 3.215 → 3.292", "O10–Zn1 2.388 → 2.324", "In4–O9 2.184 → 2.126", "Ga1–O11 2.219 → 2.162"], "shortest_distances_between_a_vacancy's_neighbours_Å": ["O–O 2.81 → 2.82 (2.72 in the perfect crystal)", "O–O 2.98 → 2.99 (2.72 in the perfect crystal)", "O–O 3.06 → 3.07 (2.92 in the perfect crystal)", "O–O 3.08 → 3.20 (2.97 in the perfect crystal)", "O–O 3.21 → 3.29 (3.07 in the perfect crystal)", "O–O 3.22 → 3.30 (3.07 in the perfect crystal)"], "columns": "atom | place at x = 0, in Å from the defect's middle | move to x = 1, in Å | moments at x = 0 and 1, in μB | Bader charges likewise", "nearest_atoms": ["Sn1 | 0.03 0.96 1.22 | 0.00 0.00 0.01 | 0.00 0.00 | 2.53 2.53", "O1 | 0.07 -0.99 1.26 | 0.00 0.00 0.01 | 0.00 0.00 | -1.31 -1.31", "O2 | 1.73 1.95 1.09 | 0.00 0.00 0.03 | 0.00 0.00 | -1.33 -1.33", "O3 | -0.06 -0.97 -3.22 | -0.01 0.00 -0.06 | 0.80 0.00 | -0.77 -1.25", "O4 | -1.69 1.98 1.14 | 0.00 0.00 0.02 | 0.00 0.00 | -1.33 -1.33", "O5 | 0.05 1.15 -0.80 | 0.00 0.03 0.02 | 0.01 0.00 | -1.31 -1.31", "O6 | 0.00 1.00 3.27 | 0.00 0.00 0.01 | 0.00 0.00 | -1.33 -1.33", "O7 | 1.78 -1.93 -0.76 | 0.03 -0.01 0.03 | 0.01 0.00 | -1.31 -1.32", "O8 | -1.84 -2.00 -0.92 | -0.05 -0.02 0.05 | 0.03 0.00 | -1.31 -1.32", "In1 | 1.68 -1.95 -4.19 | -0.09 0.06 0.03 | 0.01 0.00 | 1.98 1.97", "In2 | -0.04 1.01 -4.23 | 0.01 -0.11 0.04 | 0.01 0.00 | 1.98 1.97", "In3 | -1.75 -1.96 -4.22 | 0.07 0.05 0.04 | 0.01 0.00 | 1.98 1.97", "O9 | 1.59 -0.03 -5.16 | 0.08 0.04 -0.07 | 0.06 0.00 | -1.28 -1.32", "In4 | 3.29 0.95 -4.20 | 0.01 0.00 -0.02 | 0.00 0.00 | 1.98 1.98", "Ga1 | 1.58 -1.94 -9.78 | 0.00 0.00 0.01 | 0.00 0.00 | 1.99 1.99", "O10 | -1.64 -1.90 -7.46 | 0.00 0.00 -0.06 | 0.00 0.00 | -1.34 -1.34", "O11 | 1.57 -1.94 -7.56 | -0.01 0.00 -0.05 | 0.00 0.00 | -1.34 -1.34", "Zn1 | -1.72 -1.95 -9.85 | 0.00 0.00 0.01 | 0.00 0.00 | 1.35 1.35"]}, "curves_in_HSE06": {"columns": "x | Q in u½Å | the cell's energy in eV above its own minimum, of Sn_Ga–v_Zn(0) | of Sn_Ga–v_Zn(-1). Brackets mark a point that the curve leaves out, as one charge's electrons are changing their state there or before it, and a dash one that wasn't obtained.", "points": ["-2.01 | -5.27 | 2.590 | 6.287", "-1.46 | -3.82 | 1.392 | 4.495", "-0.95 | -2.48 | 0.595 | 2.965", "-0.46 | -1.21 | 0.142 | 1.744", "0.00 | 0.00 | 0.000 | 0.851", "0.25 | 0.66 | 0.041 | 0.490", "0.50 | 1.31 | 0.162 | 0.222", "0.75 | 1.97 | 0.342 | 0.057", "1.00 | 2.62 | (0.526) | 0.000", "1.39 | 3.65 | (0.789) | 0.150", "1.78 | 4.67 | – | 0.614", "2.17 | 5.68 | – | 1.416", "2.56 | 6.70 | – | 2.619"]}, "host_crystal": {"primitive_cell_Å": ["6.6346 0.0248 0.0275", "-1.6479 2.8543 0.0000", "1.6985 0.9806 8.6074"], "supercell_matrix": [[-2, -3, 1], [0, 3, -1], [-1, -3, -1]], "nearest_image_Å": 13.2, "means_over_directions_in_r²SCAN": {"optical_permittivity": 4.05, "static_permittivity": 11.9, "mean_longitudinal_optical_phonon_meV": 70}, "masses_of_one_band_and_valley_in_HSE06": {"electron": {"density_of_states": 0.25, "harmonic_mean": 0.25}, "hole": {"density_of_states": 2.1, "harmonic_mean": 1.7}}}, "notes_on_the_results": {"notes_with_values_in_HSE06_unless_they_name_another_method": ["Sn_Ga–v_Zn(0) is never the lowest charge (a negative U), by at least 0.10 eV: +2 and -1 are equal at 0.98 eV from the valence band's edge.", "In HSE06 the carrier changes its orbital on the defect between the minima. The curves keep to one orbital, so barriers beyond that change are less sure."]}, "run_times": ["HSE06 relaxation and search for lower electronic states in our DFT code, 3 runs (167 atoms): 23 to 31 s each on one H100.", "HSE06 in our DFT code: both charges' relaxations, the points of both curves, and the searches for lower electronic states (167 atoms): 217 s on one H100.", "HSE06 relaxation of the perfect supercell, and band edges in the primitive cell, in our DFT code (168 atoms): 20 s on one H200.", "HSE06 electron–phonon couplings with the band edges in our DFT code (167 atoms): 178 s on one H100.", "DD-r²SCAN in our DFT code: both charges' relaxations, the points of both curves, and the searches for lower electronic states (167 atoms): 281 s on one H100.", "DD-r²SCAN relaxation of the perfect supercell, and band edges in the primitive cell, in our DFT code (168 atoms): 27 s on one H200.", "HISS in our DFT code: both charges' relaxations, the points of both curves, and the searches for lower electronic states (167 atoms): 356 s on one H100.", "HISS relaxation of the perfect supercell, and band edges in the primitive cell, in our DFT code (168 atoms): 41 s on one H200.", "r²SCAN in our DFT code: both charges' relaxations, the points of both curves, and the searches for lower electronic states (167 atoms): 977 s on 32 vCPUs (AMD EPYC 9755).", "r²SCAN relaxation of the perfect supercell, and band edges in the primitive cell, in our DFT code (168 atoms): 18 s on 32 vCPUs (AMD EPYC)."]}